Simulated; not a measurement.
{"formula": "AlVO4", "space_group": "C222_1", "property": "relaxed structure and formation energy", "method": {"name": "r²SCAN", "program": "dft", "known_error": "On oxides and halides in our tests, it missed measured formation enthalpies by 0.07 eV per atom and volumes by 1% on average. Its competing phases and elements may have used one too. Put on one zero, their energies agreed within 0.13 meV per atom in nine of ten, but about one magnetic run in fifty ended in another state."}, "notes": ["The hull is built from a list of measured and predicted phases of these elements, in the same method. Most of those were relaxed by a learned potential and then loosely by DFT, which in a few left the potential's cell as it was.", "In our tests the cohesive energies of 22 transition metals missed by 0.4 eV per atom on average, and a compound carries its elements' errors in proportion.", "A label such as O1 counts that element's sites, in the structure's order.", "The formation energy is relative to fcc Al, bcc V and O₂ molecules.", "In our tests on thirteen oxides of pentavalent V, the gap in r²SCAN was from 13% narrower than the measured one to 30% wider, and more often wider."], "caution": "Some of these results are doubtful; see the notes after them.", "values": {"formation_energy_eV_per_atom": -2.818, "energy_above_hull_meV_per_atom": 40, "cohesive_energy_eV_per_atom": 6.09, "band_gap_eV": 3.77, "gap_is_direct": true, "least_direct_gap_eV": 3.77, "density_g_per_cm3": 1.89, "volume_Å3_per_atom": 20.77, "magnetic_order": "none", "dimensions_of_bonding": 3, "is_polar": false, "nearest_neighbours_Å": {"V–O": 1.7, "Al–O": 1.75}, "neighbours": {"Al": "4 O at 1.75 Å [AlO₄ tetrahedron]", "V": "4 O at 1.70 Å [VO₄ tetrahedron]", "O1": "1 V at 1.70 Å and 1 Al at 1.75 Å (V–O–Al 173°)", "O2": "1 V at 1.70 Å and 1 Al at 1.75 Å (V–O–Al 173°)"}, "shortest_distances_of_other_pairs_Å": {"Al–V": 3.44}, "lowest_mixture_of_other_formulas": [{"formula": "V2O5", "space_group": "P4/n", "share_of_atoms": 0.583, "formation_energy_eV_per_atom": -2.478, "structure_is_from": "our own calculations"}, {"formula": "Al2O3", "space_group": "R-3c", "share_of_atoms": 0.417, "formation_energy_eV_per_atom": -3.308, "structure_is_from": "the Materials Project"}], "energy_above_that_mixture_meV_per_atom": 6}, "structure": {"cell": {"a": 7.933, "b": 7.932, "c": 7.922}, "sites": [["Al", "4a", 0.2389, 0, 0], ["V", "4b", 0, 0.2611, 0.25], ["O", "8c", 0.1115, 0.1377, 0.1153], ["O", "8c", 0.1344, 0.3848, 0.3618]], "relaxed_in": "r²SCAN", "before_relaxation": {"source": "a calculated one from the Alexandria database", "space_group": "C222_1", "cell": {"a": 8.004, "b": 8.004, "c": 7.969}, "sites": [["Al", "4a", 0.2306, 0, 0], ["V", "4b", 0, 0.2694, 0.25], ["O", "8c", 0.1032, 0.1447, 0.1062], ["O", "8c", 0.1431, 0.3943, 0.3539]]}}, "notes_on_the_results": {"notes": ["A learned potential took the relaxation's first steps, and DFT finished it. Its relaxation looked for no distortion of lower symmetry, except any that an order of spins or orbitals brings. A separate calculation of its harmonic phonons, in the same method, gave an imaginary mode. That may mean that the crystal would distort at 0 K. These values are for the structure as given.", "Through its 4 O, Al shares corners with 4 V. Through its 4 O, V shares corners with 4 Al.", "Without a learned potential's first steps, DFT ends in a similar structure, which isn't clearly lower.", "The crystal lies 40 meV per atom above another structure of this formula, one from the Materials Project in space group P-1. That structure has a formation energy of −2.858 eV per atom and 11.8 Å³ per atom, and is listed with 36 atoms in its primitive cell. On its own mesh of k-points, that structure's gap is 3.5 eV in r²SCAN. The Materials Project or the COD lists a sample in that space group.", "The V₂O₅ in the mixture lies 12 meV per atom below a measured form, which is in space group Pmmn (COD 2020756).", "No moments survive from a start with parallel spins.", "The band gap is direct, at Γ. The conduction bands are as low at the zone-boundary point k = (1, 0, 0), to within 0.01 eV. Here k is in the reciprocal axes of the conventional cell."]}, "run_times": {"relaxation_and_ground_state": ["The learned potential PET-OMat, first guess at the structure, which DFT may not use (12 atoms): 19 s on 4 vCPUs (AMD EPYC).", "r²SCAN single point, 4 runs (12 atoms): from 10 s (32 k-points, spin-polarised) to 17 s (150 k-points) on 4 vCPUs (AMD EPYC), summing to 49 s.", "r²SCAN relaxation, 3 runs (12 atoms, 32 k-points): from 9 s (5 steps) to 21 s (3 steps) on 4 vCPUs, summing to 41 s.", "r²SCAN single point with band energies, 2 runs (12 atoms, 32 k-points): 9 s (bands at 33 k-points) and 22 s (bands at 69 k-points) on 4 vCPUs (AMD EPYC).", "Together these used 9.3 vCPU-minutes."]}}